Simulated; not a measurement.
{"formula": "Ca2Pt6Ge3", "space_group": "P-62m", "property": "electric field gradients and quadrupole couplings", "method": {"name": "r²SCAN", "program": "dft", "known_error": "These runs use's own PAW data, which differ from the ground state's."}, "notes": ["The gradients are for atoms at rest. Vzz is the tensor's principal value of largest size. A coupling is the size of eQVzz/h, for the isotope's tabulated quadrupole moment Q (Stone, IAEA, INDC(NDS)-0833, 2021). A site's number counts its element's sites in the structure's order.", "Spin–orbit coupling is left out, which can move the gradients at and beside Pt. In our tests it moved some heavy elements' by next to nothing, and Bi's in Bi₂Se₃ by over half."], "caution": "Some of these results are doubtful; see the notes after them.", "structure": {"cell": {"a": 7.401, "c": 4.255}, "sites": [["Ca", "2c", "1/3", "2/3", 0], ["Pt", "3f", 0.2146, 0, 0], ["Pt", "3g", 0.7046, 0, 0.5], ["Ge", "3g", 0.379, 0, 0.5]], "relaxed_in": "r²SCAN", "starting_structure": "a calculated one from the Alexandria database"}, "values": {"sites": {"Ca": {"Vzz_1e21_V_per_m2": 2.16, "asymmetry": 0.0, "isotope": "43Ca", "quadrupole_coupling_size_MHz": 2.13, "highest_NQR_line_MHz": 0.456}, "Pt1": {"Vzz_1e21_V_per_m2": -9.92, "asymmetry": 0.91, "Vzz_axis": "along c"}, "Pt2": {"Vzz_1e21_V_per_m2": -5.12, "asymmetry": 0.24, "Vzz_axis": "along c"}, "Ge": {"Vzz_1e21_V_per_m2": 9.25, "asymmetry": 0.7, "isotope": "73Ge", "quadrupole_coupling_size_MHz": 43.8, "highest_NQR_line_MHz": 7.01}}}, "ground_state": {"method": "r²SCAN", "program": "dft", "energy_above_hull_meV_per_atom": 55, "magnetic_order": "none"}, "notes_on_the_results": {"notes": ["At Pt2, a coarser mesh of k-points changes the gradient by 10%.", "By Löwdin's projections in the DFT code, Pt1's d orbitals hold 9.04 electrons, and dxy + dx²−y² − (dxz + dyz)/2 − dz² is +0.10, with z along the axis of Vzz; Pt2's d orbitals hold 9.04 electrons, and dxy + dx²−y² − (dxz + dyz)/2 − dz² is −0.15, with z along the axis of Vzz. These counts move charge from anions to cations, so they compare only between sites with like neighbours, and to about 0.03 electron. A positive imbalance makes Vzz more positive, but uneven p orbitals, which aren't counted, often outweigh it.", "The gradient at Pt1 and Pt2 is what is left of large parts that cancel.", "At Ca and Ge, a coarser mesh of k-points may change the gradient by up to a quarter, or by 0.04 × 10²¹ V/m² where it is small.", "We haven't compared a gradient at Pt1 and Pt2 with measurement, so the known error doesn't cover it.", "Where the asymmetry is near 1, Vzz's sign and axis say little."]}, "run_times": {"this_property": ["r²SCAN single point with electric field gradients (11 atoms, 1,215 k-points): 1.9 min on 4 vCPUs (Intel Xeon).", "r²SCAN single point with electric field gradients on a coarser k-mesh as a check (11 atoms, 588 k-points): 46 s on 4 vCPUs (Intel Xeon).", "r²SCAN single point (11 atoms, 588 k-points): 48 s on 4 vCPUs (Intel Xeon).", "Together these used 14 vCPU-minutes."]}}